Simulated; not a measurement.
{"formula": "BaCuMg2Se4", "space_group": "Cmcm", "property": "relaxed structure and formation energy", "method": {"name": "r²SCAN", "program": "dft", "known_error": "On compounds other than oxides and halides in our tests, it missed measured formation enthalpies by 0.06 eV per atom and volumes by 1.6% on average. Its competing phases and elements may have used any of our builds. Put on one zero, their energies agreed within 0.13 meV per atom in nine of ten, but about one magnetic run in fifty ended in another state."}, "notes": ["A learned potential took the relaxation's first steps, and DFT finished it. No distortion of lower symmetry was looked for, except any that an order of spins or orbitals brings, so the crystal may be unstable against one.", "The hull is built from a list of measured and predicted phases of these elements, in the same method. Most of those were relaxed by a learned potential and then loosely by DFT, which in a few left the potential's cell as it was.", "In our tests the cohesive energies of 22 transition metals missed by 0.4 eV per atom on average, and a compound carries its elements' errors in proportion.", "The states at the Fermi level are averaged over about 0.1 eV.", "A label such as Se1 counts that element's sites, in the structure's order.", "The formation energy is relative to bcc Ba, fcc Cu, hcp Mg and trigonal Se.", "Our list of phases has no other structure of this formula, so none was compared."], "structure": {"cell": {"a": 4.005, "b": 13.734, "c": 13.76}, "sites": [["Ba", "4c", 0, 0.1187, 0.25], ["Cu", "4c", 0, 0.8415, 0.25], ["Mg", "8f", 0, 0.3755, 0.0544], ["Se", "4a", 0, 0, 0], ["Se", "4c", 0, 0.4351, 0.25], ["Se", "8f", 0, 0.2576, 0.6073]], "relaxed_in": "r²SCAN", "before_relaxation": {"source": "a calculated one from the Alexandria database", "space_group": "Cmcm", "cell": {"a": 4.043, "b": 13.788, "c": 13.876}, "sites": [["Ba", "4c", 0, 0.1201, 0.25], ["Cu", "4c", 0, 0.8417, 0.25], ["Mg", "8f", 0, 0.3759, 0.0552], ["Se", "4a", 0, 0, 0], ["Se", "4c", 0, 0.4356, 0.25], ["Se", "8f", 0, 0.2573, 0.6063]]}}, "values": {"formation_energy_eV_per_atom": -1.29, "energy_above_hull_meV_per_atom": 100, "cohesive_energy_eV_per_atom": 3.72, "band_gap_eV": 0.0, "states_at_fermi_level_per_eV_per_atom": 0.5, "unenhanced_sommerfeld_coefficient_mJ_per_K2_per_mol_of_atoms": 1.18, "density_g_per_cm3": 4.96, "volume_Å3_per_atom": 23.65, "magnetic_order": "none", "dimensions_of_bonding": 3, "is_polar": false, "nearest_neighbours_Å": {"Cu–Se": 2.38, "Mg–Se": 2.74, "Ba–Se": 3.22}, "neighbours": {"Ba": "8 Se (2 at 3.22, 4 at 3.28 and 2 at 3.81 Å) and 3 Cu (2 at 3.66 and 1 at 3.81 Å) [1 more Se at 4.34 Å]", "Cu": "4 Se (2 at 2.38 and 2 at 2.39 Å) [CuSe₄ tetrahedron, angles 108 to 115°]", "Mg": "6 Se (2 at 2.74, 1 at 2.75 and 3 at 2.81 Å) [MgSe₆ octahedron, angles 80 to 98°]", "Se1": "4 Mg at 2.74 Å and 2 Ba at 3.81 Å", "Se2": "2 Cu at 2.38 Å (115° apart), 2 Mg at 2.81 Å and 2 Ba at 3.22 Å", "Se3": "1 Cu at 2.39 Å, 3 Mg (1 at 2.75 and 2 at 2.81 Å) and 2 Ba at 3.28 Å"}, "shortest_distances_of_other_pairs_Å": {"Cu–Mg": 3.39, "Mg–Mg": 3.73}, "lowest_mixture_of_other_formulas": [{"formula": "MgSe", "space_group": "P6_3mc", "share_of_atoms": 0.5, "formation_energy_eV_per_atom": -1.473, "structure_is_from": "the Materials Project"}, {"formula": "BaCuSe2", "space_group": "P4/nmm", "share_of_atoms": 0.5, "formation_energy_eV_per_atom": -1.307, "structure_is_by_analogy": true}], "energy_above_that_mixture_meV_per_atom": 100}, "notes_on_the_results": {"notes": ["Through its 8 Se, Ba shares faces with 2 Ba, edges with 3 Cu and 10 Mg, and corners with 2 Ba, 2 Cu and 4 Mg. Through its 4 Se, Cu shares edges with 3 Ba and 4 Mg, and corners with 2 Ba, 2 Cu (Cu–Se–Cu 115°) and 2 Mg. Through its 6 Se, Mg shares edges with 5 Ba, 2 Cu and 5 Mg, and corners with 2 Ba, 1 Cu and 3 Mg (Mg–Se–Mg 146 to 180°).", "The MgSe in the mixture lies 11 meV per atom below a measured form, which is in space group Fm-3m (COD 9008673).", "No lower state came from starting with parallel or opposed spins."]}, "run_times": {"relaxation_and_ground_state": ["The learned potential PET-MAD, first guess at the structure, which DFT may not use (16 atoms): 15 s on 4 vCPUs (AMD EPYC).", "r²SCAN single point, 2 runs (16 atoms): 19 s (96 k-points, light settings) and 29 s (24 k-points, spin-polarised) on 4 vCPUs (AMD EPYC).", "r²SCAN single point, 8 runs: from 12 s to 30 s (both of those: 16 atoms, 96 k-points, spin-polarised, light settings) on 16 vCPUs (AMD EPYC), summing to 2.7 min.", "r²SCAN relaxation (16 atoms, 96 k-points, 5 steps): 20 s on 16 vCPUs (AMD EPYC).", "r²SCAN single point with band energies (16 atoms, 180 k-points, bands at 124 k-points): 34 s on 16 vCPUs (AMD EPYC).", "Together these used 62 vCPU-minutes."]}}